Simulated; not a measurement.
{"formula": "Hf12ZrN7", "space_group": "R-3", "property": "relaxed structure and formation energy", "method": {"name": "r²SCAN", "program": "dft", "known_error": "On compounds other than oxides and halides in our tests, it missed measured formation enthalpies by 0.06 eV per atom and volumes by 1.6% on average. Its competing phases and elements may have used any of our builds. Put on one zero, their energies agreed within 0.13 meV per atom in nine of ten, but about one magnetic run in fifty ended in another state."}, "notes": ["A learned potential took the relaxation's first steps, and DFT finished it. No distortion of lower symmetry was looked for, except any that an order of spins or orbitals brings, so the crystal may be unstable against one.", "The values with spin–orbit coupling rest on a further run, with no atom moved. All the others leave it out.", "The hull is built from a list of measured and predicted phases of these elements, in the same method. Most of those were relaxed by a learned potential and then loosely by DFT, which in a few left the potential's cell as it was.", "In our tests the cohesive energies of 22 transition metals missed by 0.4 eV per atom on average, and a compound carries its elements' errors in proportion.", "The states at the Fermi level are averaged over about 0.1 eV.", "A label such as Hf1 counts that element's sites, in the structure's order.", "The formation energy is relative to hcp Hf, ω-Zr (lower in r²SCAN than its usual form) and N₂ molecules.", "Our list of phases has no other structure of this formula, so none was compared."], "structure": {"cell": {"a": 11.523, "c": 7.895}, "sites": [["Hf", "18f", 0.0265, 0.4379, 0.6624], ["Hf", "18f", 0.0532, 0.8782, 0.3307], ["Zr", "3a", 0, 0, 0], ["N", "3b", 0, 0, 0.5], ["N", "18f", 0.0522, 0.872, 0.8316]], "relaxed_in": "r²SCAN", "before_relaxation": {"source": "a calculated one from the Alexandria database", "space_group": "R-3", "cell": {"a": 11.563, "c": 7.925}, "sites": [["Hf", "18f", 0.0272, 0.4386, 0.6622], ["Hf", "18f", 0.0529, 0.8783, 0.3305], ["Zr", "3a", 0, 0, 0], ["N", "3b", 0, 0, 0.5], ["N", "18f", 0.0522, 0.8711, 0.8303]]}}, "values": {"formation_energy_eV_per_atom": -1.33, "energy_above_hull_meV_per_atom": 94, "cohesive_energy_eV_per_atom": 7.11, "band_gap_eV": 0.0, "states_at_fermi_level_per_eV_per_atom": 0.58, "unenhanced_sommerfeld_coefficient_mJ_per_K2_per_mol_of_atoms": 1.37, "density_g_per_cm3": 12.79, "volume_Å3_per_atom": 15.13, "magnetic_order": "none", "formation_energy_with_spin_orbit_eV_per_atom": -1.331, "band_gap_with_spin_orbit_eV": 0.0, "states_at_fermi_level_with_spin_orbit_per_eV_per_atom": 0.6, "dimensions_of_bonding": 3, "is_polar": false, "nearest_neighbours_Å": {"Hf–N": 2.21, "Zr–N": 2.28}, "neighbours": {"Hf1": "3 N (1 at 2.23, 1 at 2.24 and 1 at 2.29 Å), 11 Hf at 3.14 to 3.29 Å and 1 Zr at 3.18 Å", "Hf2": "3 N (1 at 2.21, 1 at 2.23 and 1 at 2.25 Å), 11 Hf at 3.10 to 3.29 Å and 1 Zr at 3.17 Å", "Zr": "6 N at 2.28 Å and 12 Hf (6 at 3.17 and 6 at 3.18 Å) [ZrN₆ octahedron]", "N1": "6 Hf at 2.23 Å", "N2": "5 Hf at 2.21 to 2.29 Å and 1 Zr at 2.28 Å"}, "lowest_mixture_of_other_formulas": [{"formula": "Hf3N2", "space_group": "R-3m", "share_of_atoms": 0.625, "formation_energy_eV_per_atom": -1.608, "structure_is_from": "the Materials Project"}, {"formula": "Hf3N", "space_group": "P6_322", "share_of_atoms": 0.3, "formation_energy_eV_per_atom": -1.051, "structure_is_from": "Alexandria"}, {"formula": "Zr2N", "space_group": "P4_2/mnm", "share_of_atoms": 0.075, "formation_energy_eV_per_atom": -1.38, "structure_is_from": "the Materials Project"}], "energy_above_that_mixture_meV_per_atom": 94}, "notes_on_the_results": {"notes": ["Through its 3 N, Hf1 shares edges with 1 Hf and 1 Zr, and corners with 10 Hf (Hf–N–Hf 89 to 179°) and 1 Zr. Through its 3 N, Hf2 shares edges with 2 Hf and 1 Zr, and corners with 9 Hf (Hf–N–Hf 91 to 180°). Through its 6 N, Zr shares edges with 12 Hf, and corners with 6 Hf.", "No lower state came from starting with parallel or opposed spins."]}, "run_times": {"relaxation_and_ground_state": ["The learned potential PET-MAD, first guess at the structure, which DFT may not use (20 atoms): 14 s on 4 vCPUs (AMD EPYC).", "r²SCAN single point, 10 runs (20 atoms): from 14 s (28 k-points, spin-polarised) to 1.7 min (7×7×7 k-mesh) on 4 vCPUs, summing to 9.4 min.", "r²SCAN single point, 3 runs (40 atoms, 54 k-points, spin-polarised, light settings): 4 s each on one H100 GPU, summing to 11 s.", "r²SCAN relaxation (20 atoms, 162 k-points, 4 steps): 30 s on 4 vCPUs (AMD EPYC 9R45).", "r²SCAN single point with band energies (20 atoms, 162 k-points, bands at 149 k-points): 22 s on 16 vCPUs (AMD EPYC).", "r²SCAN single point with density of states (20 atoms, 4×4×4 k-mesh, 8×8×8 k-mesh for the density of states): 45 s on 4 vCPUs (Intel Xeon Platinum 8488C).", "r²SCAN+SOC single point with density of states (20 atoms, 4×4×4 k-mesh, 8×8×8 k-mesh for the density of states): 5 s on one H100 GPU.", "Together these used 49 vCPU-minutes and 15 s of an H100."]}}